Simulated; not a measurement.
{"formula": "Cs2PtBr3Cl", "space_group": "Amm2", "property": "relaxed structure and formation energy", "method": {"name": "r²SCAN+rVV10", "program": "our DFT code"}, "notes": ["A learned potential took the relaxation's first steps, and DFT finished it. No distortion of lower symmetry was looked for, except any that an order of spins or orbitals brings, so the crystal may be unstable against one.", "The values with spin–orbit coupling rest on a further run, with no atom moved. All the others leave it out. In our tests on six compounds, our DFT code and VASP differed by 0.01 eV per atom on average in the coupling's effect on the formation energy.", "The hull is built from a list of measured and predicted phases of these elements, in the same method. Most of those were relaxed by a learned potential and then loosely by DFT, which in a few left the potential's cell as it was.", "In our tests the cohesive energies of 22 transition metals missed by 0.4 eV per atom on average, and a compound carries its elements' errors in proportion.", "A label such as Br1 counts that element's sites, in the structure's order.", "The formation energy is relative to bcc Cs, fcc Pt, solid Br₂ and Cl₂ molecules.", "Our list of phases has no other structure of this formula, so none was compared.", "In our tests on compounds of Rh, Ir, Pd, Pt or Au with oxygen or a halogen, the gap in r²SCAN+rVV10 was typically 30 to 50% narrower than HSE06's, which may itself be too wide.", "With spin–orbit coupling a gap in r²SCAN+rVV10 is usually too narrow, so it needn't be nearer the real one than the gap without."], "values": {"formation_energy_eV_per_atom": -1.397, "energy_above_hull_meV_per_atom": 66, "cohesive_energy_eV_per_atom": 3.32, "band_gap_eV": 2.01, "gap_is_direct": true, "least_direct_gap_eV": 2.01, "density_g_per_cm3": 4.48, "volume_Å3_per_atom": 38.96, "magnetic_order": "none", "formation_energy_with_spin_orbit_eV_per_atom": -1.385, "band_gap_with_spin_orbit_eV": 1.71, "least_direct_gap_with_spin_orbit_eV": 1.71, "dimensions_of_bonding": 3, "is_polar": true, "nearest_neighbours_Å": {"Pt–Cl": 2.33, "Pt–Br": 2.44, "Cs–Cl": 3.49}, "neighbours": {"Cs": "2 Cl at 3.49 Å and 6 Br (2 at 3.63, 2 at 3.64 and 2 at 3.65 Å) [distorted CsCl₂Br₆ cube]", "Pt": "1 Cl at 2.33 Å and 3 Br (1 at 2.44 and 2 at 2.45 Å) [PtClBr₃ square]", "Br1": "1 Pt at 2.44 Å and 4 Cs at 3.63 Å", "Br2": "1 Pt at 2.45 Å and 4 Cs (2 at 3.64 and 2 at 3.65 Å)", "Cl": "1 Pt at 2.33 Å and 4 Cs at 3.49 Å"}, "lowest_mixture_of_other_formulas": [{"formula": "Cs2PtBr6", "space_group": "Fm-3m", "share_of_atoms": 0.643, "formation_energy_eV_per_atom": -1.235, "structure_is_from": "the Materials Project"}, {"formula": "CsCl", "space_group": "Pm-3m", "share_of_atoms": 0.286, "formation_energy_eV_per_atom": -2.341, "structure_is_from": "the Materials Project"}, {"formula": "Pt", "share_of_atoms": 0.071}], "energy_above_that_mixture_meV_per_atom": 66}, "structure": {"cell": {"a": 4.845, "b": 10.351, "c": 10.877}, "sites": [["Cs", "4d", 0, 0.2398, 0], ["Pt", "2b", 0.5, 0, 0.2504], ["Br", "2b", 0.5, 0, 0.4749], ["Br", "4e", 0.5, 0.2371, 0.2498], ["Cl", "2b", 0.5, 0, 0.0365]], "relaxed_in": "r²SCAN+rVV10", "before_relaxation": {"source": "a calculated one from the Open Quantum Materials Database", "space_group": "Amm2", "cell": {"a": 4.909, "b": 10.733, "c": 11.2}, "sites": [["Cs", "4d", 0, 0.2398, 0], ["Pt", "2b", 0.5, 0, 0.2504], ["Br", "2b", 0.5, 0, 0.4699], ["Br", "4e", 0.5, 0.2301, 0.2503], ["Cl", "2b", 0.5, 0, 0.0411]]}}, "notes_on_the_results": {"notes": ["No moments survive from a start with parallel spins.", "The band gap is direct, at the zone-boundary point k = (0, 0, 1). Here k is in the reciprocal axes of the conventional cell."], "on_the_method": {"known_error": "On compounds with a large volume per atom in our tests, it missed measured formation enthalpies by 0.06 eV per atom and volumes by 1.7% on average. Its competing phases and elements may have used any of our builds. Put on one zero, their energies agreed within 0.13 meV per atom in nine of ten, but about one magnetic run in fifty ended in another state."}}, "run_times": {"relaxation_and_ground_state": ["The learned potential PET-MAD, first guess at the structure, which DFT may not use (7 atoms): 11 s on 4 vCPUs (AMD EPYC).", "Our DFT code, r²SCAN+rVV10 single point, 2 runs (7 atoms): 11 s (24 k-points) and 25 s (32 k-points, spin-polarised) on 4 vCPUs (Intel Xeon).", "Our DFT code, r²SCAN+rVV10 relaxation (7 atoms, 32 k-points, 7 steps): 28 s on 4 vCPUs (Intel Xeon).", "Our DFT code, r²SCAN+rVV10 relaxation (7 atoms, 144 k-points, 2 steps): 14 s on 16 vCPUs (Intel Xeon).", "Our DFT code, r²SCAN+rVV10 single point with band energies, 2 runs (7 atoms, 45 k-points): 17 s (bands at 4 k-points) and 36 s (bands at 46 k-points) on 4 vCPUs (Intel Xeon).", "Our DFT code, r²SCAN+rVV10+SOC single point with band energies, 2 runs (7 atoms, 24 k-points): 10 s (with a search for the band edges over many further k-points) and 15 s (bands at 10 k-points) on 16 vCPUs (Intel Xeon).", "Together these used 19 vCPU-minutes."]}}